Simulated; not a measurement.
{"formula": "Ca3Ga2Ge3O12", "space_group": "Ia-3d", "property": "lattice thermal conductivity", "of": {"temperature_K": 300}, "method": {"name": "the phonons' Boltzmann equation with three-phonon, four-phonon and isotope scattering, and wave-like tunnelling between branches, on forces from r²SCAN", "program": "The DFT code, phono3py 4.13 and FourPhonon 1.3, with our own scripts for the force constants and the isotopes' scattering", "known_error": "In our test of r²SCAN near 300 K on 44 crystals that are bonded in three dimensions, it lay typically 13% above single crystals' measured values and 50% above polycrystals', and one in ten was off by a factor of 2. Our tests used an earlier version of our scripts."}, "notes": ["The conductivity is a mean over directions, for the perfect lattice as it is at 0 K, whether or not that survives to this temperature.", "The force constants were fitted to the forces in 18 randomly displaced supercells, with Born charges found by perturbation theory with r²SCAN.", "The strongest bonds set the cubic forces' share, which says little of a loosely held atom.", "The carriers' medians are weighted by the heat that each mode carries, and that of the free path needn't be the product of the other two. These medians follow whichever modes still carry the heat, so more scattering can raise them.", "Branches are counted from the lowest at each wavevector.", "The phonons' mesh has 125 wavevectors, and a listed mode's share of the heat is that of all its equivalent wavevectors together. The modes nearest Γ also stand for the longer waves that the mesh misses, so their shares, and those of the lowest frequencies, depend on the mesh.", "Tunnelling between branches is in the conductivity, and is left out of the shares of the heat and of the medians.", "Wavevectors q are in the reciprocal axes of the conventional cell.", "The remaining notes are on the crystal's structure and ground state.", "The gap in r²SCAN is typically 20 to 30% too narrow, by our tests."], "structure": {"cell": {"a": 12.254}, "sites": [["Ca", "24c", 0.125, 0, 0.25], ["Ga", "16a", 0, 0, 0], ["Ge", "24d", 0.375, 0, 0.25], ["O", "96h", 0.0335, 0.0503, 0.6507]], "relaxed_in": "r²SCAN", "starting_structure": "a measured one from the Crystallography Open Database"}, "values": {"conductivity_W_per_m_K": 7.5, "isotopically_pure_conductivity_W_per_m_K": 7.5, "conductivity_in_100_nm_grains_W_per_m_K": 4.4, "frequency_below_which_heat_is_carried_in_100_nm_grains_cm-1": {"50%": 91, "90%": 210}, "percent_of_heat_by_the_lowest_three_branches_in_100_nm_grains": 58, "lattice_thermal_diffusivity_mm2_per_s": 2.8, "isochoric_heat_capacity_MJ_per_m3_K": 2.68, "heat_carriers": {"median_free_path_nm": 69, "median_speed_km_per_s": 3.9, "median_lifetime_ps": 18, "percent_of_heat_capacity_that_carries_half_the_heat": 0.37}, "frequency_below_which_heat_is_carried_cm-1": {"50%": 55, "90%": 151}, "percent_of_heat_by_frequency_cm-1": {"0 to 50": 28, "50 to 75": 35, "75 to 100": 15, "100 to 125": 8, "125 to 150": 4, "150 to 175": 2, "175 to 200": 2, "200 to 225": 2, "over 225": 4}, "percent_of_heat_by_branch": {"1": 30, "2": 18, "3": 27, "4": 2, "5": 3, "6": 1, "7 to 240": 18}, "modes_that_carry_the_most_heat": [{"branch": 3, "at": "q = (1/5, 1/5, 0)", "equivalent_wavevectors": 12, "frequency_cm-1": 55, "speed_km_per_s": 7.1, "lifetime_ps": 26, "percent_of_heat": 15.4}, {"branch": 1, "at": "q = (1/5, 1/5, 0)", "equivalent_wavevectors": 12, "frequency_cm-1": 31, "speed_km_per_s": 4.0, "lifetime_ps": 79, "percent_of_heat": 15.2}, {"branch": 2, "at": "q = (1/5, 1/5, 0)", "equivalent_wavevectors": 12, "frequency_cm-1": 32, "speed_km_per_s": 4.1, "lifetime_ps": 34, "percent_of_heat": 6.8}, {"branch": 3, "at": "q = (2/5, 1/5, 1/5)", "equivalent_wavevectors": 24, "frequency_cm-1": 94, "speed_km_per_s": 6.5, "lifetime_ps": 9.1, "percent_of_heat": 6.8}, {"branch": 1, "at": "q = (2/5, 1/5, 1/5)", "equivalent_wavevectors": 24, "frequency_cm-1": 54, "speed_km_per_s": 3.8, "lifetime_ps": 20, "percent_of_heat": 5.3}, {"branch": 2, "at": "q = (2/5, 1/5, 1/5)", "equivalent_wavevectors": 24, "frequency_cm-1": 54, "speed_km_per_s": 3.9, "lifetime_ps": 15, "percent_of_heat": 4.0}, {"branch": 1, "at": "q = (3/5, 1/5, 0)", "equivalent_wavevectors": 24, "frequency_cm-1": 67, "speed_km_per_s": 3.5, "lifetime_ps": 17, "percent_of_heat": 3.4}, {"branch": 1, "at": "q = (2/5, 0, 0)", "equivalent_wavevectors": 6, "frequency_cm-1": 44, "speed_km_per_s": 3.8, "lifetime_ps": 40, "percent_of_heat": 3.0}], "heat_capacity_weighted_anharmonic_linewidth_percent_of_frequency": 1.4, "cubic_forces_at_classical_thermal_displacements_percent_of_harmonic": 15, "four_phonon_percent_of_heat_carrying_phonons_scattering": 3, "tunnelling_percent_of_conductivity": 14}, "ground_state": {"method": "r²SCAN", "program": "dft", "energy_above_hull_meV_per_atom": 0, "magnetic_order": "none"}, "notes_on_the_results": {"notes": ["The isotopes' scattering is by Tamura's formula, with each atom's density of modes from our own sum over 4,166 wavevectors, in place of phono3py's widths.", "The conductivity may not be converged, since the mesh of phonons has only 125 wavevectors.", "The conductivity would be 2% higher without four-phonon scattering, and unchanged in the relaxation-time approximation.", "Our own correction for the longest sound waves, which phono3py's mesh samples poorly, gives 17% of the conductivity.", "The grains' walls are taken to scatter every phonon. The conductivity in grains includes 1.0 W/(m K) of tunnelling, which was calculated again with the walls' scattering added to the modes' widths.", "Tunnelling isn't calculated again for the mean values without four-phonon scattering and with one isotope of each element, but is held at 1.0 W/(m K).", "By the fitted force constants, the lowest optical mode at Γ is 116 cm⁻¹, with 40% of its kinetic energy on Ge, 36% on Ga and 18% on O; and the lowest mode of the waves that double the cell, at N, is 74 cm⁻¹, moving the atoms mostly across the wavevector, with 34% of its kinetic energy on Ge, 26% on O, 24% on Ga and 16% on Ca. A mode can be low because its atoms are heavy, so these shares needn't show which atom is held most loosely.", "A separate calculation of its harmonic spectrum, by frozen waves, found no imaginary mode at its own wavevectors."]}, "run_times": {"this_property": ["Drawing of randomly displaced supercells: 4 s on 4 vCPUs (AMD EPYC).", "r²SCAN single point, 22 runs: from 30 s (320 atoms, 1 k-point) to 2.1 min (400 atoms, 2 k-points) on 16 vCPUs, summing to 24 min.", "r²SCAN DFPT permittivity and Born charges with their ground state (80 atoms, 3×3×3 k-mesh, further k-points of its own for the field's response): 2.2 min on 16 vCPUs (AMD EPYC).", "phono3py and FourPhonon, phonon Boltzmann transport with three-phonon scattering and randomly sampled four-phonon processes, after a fit of force constants to given forces (80 atoms, 125 three-phonon q-points): 8.8 min on 60 vCPUs (AMD EPYC).", "Together these used 16 vCPU-hours."]}}